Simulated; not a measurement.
{"formula": "Ba6Au3O", "space_group": "Cmc2_1", "property": "orbital make-up of the electronic states", "method": {"name": "r²SCAN, with Löwdin's projections of the states", "program": "our DFT code", "known_error": "In our tests on 61 crystals, our DFT code and VASP agreed within 0.05 eV on a centre and 1 point on a share nine times in ten, but another choice of orbitals often changes a share by 10 to 60% of itself, and typically moves a centre by 0.1 eV, or by 0.3 for an early metal's d and 0.7 for a metal's p."}, "notes": ["Our DFT code projects the states on free atoms' orbitals, made orthogonal by Löwdin's method, and our own script averages over energy, so counts and shares are approximate.", "A shell's centre is the mean energy of the middle 80% of its filled states, over all its element's atoms, and its marks are the means around their 10% and 90% points. Its count includes its share of the bonds, so a formally empty shell has one too.", "What a shell has below the lowest energy that is counted, as in the 2s bands of N, O and F, is left out, so its count can be short.", "Energies are from the Fermi level, and states are counted down to −12 eV, or −17 for Ba 5p. A shell may have gaps between its marks, so its centre is a mean and needn't be a level. Weight in a distant band can pull a mark far out, and the centre too.", "Densities of states are of both spins, and are converged to about 5%, except beside narrow peaks and in dips. Those at the Fermi level are averaged over about 0.1 eV, so beside a steep edge they take in its tail.", "The rest of the states lies in shells that aren't named, such as most elements' outer s, or in no orbital, as between the atoms. Most metals' empty p shells aren't projected on, so their neighbours' counts and shares take in part of that weight.", "The empty d shell of Ba is projected on for the shares, and not for the counts.", "The d shell of Ba is wide enough to take in part of the neighbours' states, so its weight at the Fermi level can be too high.", "These states are calculated without spin–orbit coupling, which would split Au 5d and Ba 5p."], "values": {"filled_shells": {"Ba 5p": {"electrons_per_atom": 5.9, "centre_eV": -14.36, "lower_mark_eV": -14.7, "upper_mark_eV": -13.9}, "Au 5d": {"electrons_per_atom": 9.9, "centre_eV": -4.68, "lower_mark_eV": -4.8, "upper_mark_eV": -4.6}, "O 2p": {"electrons_per_atom": 5.3, "centre_eV": -3.79, "lower_mark_eV": -4.1, "upper_mark_eV": -3.6}}, "states_at_the_fermi_level_per_eV_per_atom": 0.8, "mean_states_per_eV_per_atom_in_ranges_from_the_fermi_level": {"−1.5 to 0 eV": 0.47, "−0.3 to 0 eV": 0.47, "0 to 0.3 eV": 0.95, "0 to 1.5 eV": 1.07}, "shares_at_the_fermi_level_percent": {"Ba 5d": 70, "Au 5d": 1, "O 2p": 1, "the rest": 28}, "states_at_the_fermi_level_per_eV_per_atom_of_its_element": {"Ba 5d": 0.94, "Au 5d": 0.032, "O 2p": 0.063}}, "structure": {"cell": {"a": 12.76, "b": 16.092, "c": 7.707}, "sites": [["Ba", "4a", 0, 0.0521, 0], ["Ba", "4a", 0, 0.2161, 0.4264], ["Ba", "8b", 0.1536, 0.2673, 0.952], ["Ba", "8b", 0.1652, 0.4769, 0.4392], ["Au", "4a", 0, 0.3931, 0.7184], ["Au", "8b", 0.1722, 0.1036, 0.6595], ["O", "4a", 0, 0.2005, 0.0988]], "relaxed_in": "r²SCAN", "starting_structure": "a calculated one from the Alexandria database"}, "ground_state": {"method": "r²SCAN", "program": "our DFT code", "energy_above_hull_meV_per_atom": 19, "magnetic_order": "none"}, "notes_on_the_results": {"notes": ["Within 1.5 eV of the Fermi level the density of states, per eV and atom and averaged over about 0.1 eV, is highest (1.49) at +1.35 eV. Unaveraged, it is under 0.002, as in a gap or a very light band, from about −3.38 to −1.18 eV."]}, "run_times": {"this_property": ["Our DFT code, r²SCAN single point with density of states, 2 runs (20 atoms, 80 k-points, 441-point k-mesh for the density of states): 2.8 to 3.0 min each on 16 vCPUs (AMD EPYC).", "Of these, the runs added for the analysis of the shells (methods run: r²SCAN) used 44 vCPU-minutes.", "Of these, the runs added for the analysis of the Fermi level (methods run: r²SCAN) used 49 vCPU-minutes.", "A calculation may also rest on runs that weren't added for it."]}}